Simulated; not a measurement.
{"formula": "Na2LiTlCl6", "space_group": "R3", "property": "relaxed structure and formation energy", "method": {"name": "r²SCAN+rVV10", "program": "dft"}, "notes": ["A learned potential took the relaxation's first steps, and DFT finished it. No distortion of lower symmetry was looked for, except any that an order of spins or orbitals brings, so the crystal may be unstable against one.", "The values with spin–orbit coupling rest on a further run, with no atom moved. All the others leave it out.", "The hull is built from a list of measured and predicted phases of these elements, in the same method. Most of those were relaxed by a learned potential and then loosely by DFT, which in a few left the potential's cell as it was.", "Without spin–orbit coupling, which lowers free atoms of Tl, Pb, Bi and Po, the cohesive energy is too high.", "A label such as Na1 counts that element's sites, in the structure's order.", "The formation energy is relative to bcc Na, bcc Li, hcp Tl and Cl₂ molecules.", "The gap of a halide in r²SCAN+rVV10 is typically 25 to 35% too narrow, by our tests."], "values": {"formation_energy_eV_per_atom": -1.651, "energy_above_hull_meV_per_atom": 9, "cohesive_energy_eV_per_atom": 3.06, "band_gap_eV": 3.03, "gap_is_direct": false, "least_direct_gap_eV": 3.08, "density_g_per_cm3": 3.16, "volume_Å3_per_atom": 24.73, "magnetic_order": "none", "formation_energy_with_spin_orbit_eV_per_atom": -1.642, "band_gap_with_spin_orbit_eV": 3.03, "least_direct_gap_with_spin_orbit_eV": 3.07, "dimensions_of_bonding": 3, "is_polar": true, "nearest_neighbours_Å": {"Li–Cl": 2.48, "Tl–Cl": 2.57, "Na–Cl": 2.73}, "neighbours": {"Na1": "6 Cl (3 at 2.73 and 3 at 2.76 Å) [NaCl₆ octahedron, angles 86 to 98°]", "Na2": "6 Cl (3 at 2.76 and 3 at 2.79 Å) [NaCl₆ octahedron, angles 81 to 99°]", "Li": "6 Cl (3 at 2.48 and 3 at 2.75 Å) [LiCl₆ octahedron, uneven bonds, angles 85 to 98°]", "Tl": "6 Cl (3 at 2.57 and 3 at 2.65 Å) [TlCl₆ octahedron, angles 86 to 96°]", "Cl1": "1 Li at 2.48 Å, 1 Tl at 2.65 Å and 2 Na at 2.73 and 2.79 Å", "Cl2": "1 Tl at 2.57 Å, 1 Li at 2.75 Å and 2 Na at 2.76 Å"}, "shortest_distances_of_other_pairs_Å": {"Na–Li": 3.47, "Na–Tl": 3.49, "Li–Tl": 3.84}, "lowest_mixture_of_other_formulas": [{"formula": "Na3TlCl6", "space_group": "P-31c", "share_of_atoms": 0.667, "formation_energy_eV_per_atom": -1.665, "structure_is_by_analogy": true}, {"formula": "LiCl", "space_group": "Fm-3m", "share_of_atoms": 0.2, "formation_energy_eV_per_atom": -2.126, "structure_is_from": "the Materials Project"}, {"formula": "TlCl3", "space_group": "C2/m", "share_of_atoms": 0.133, "formation_energy_eV_per_atom": -0.939, "structure_is_from": "the Materials Project"}], "energy_above_that_mixture_meV_per_atom": 9}, "structure": {"cell": {"a": 6.607, "c": 19.623}, "sites": [["Na", "3a", 0, 0, 0], ["Na", "3a", 0, 0, 0.4966], ["Li", "3a", 0, 0, 0.6737], ["Tl", "3a", 0, 0, 0.319], ["Cl", "9b", 0.0081, 0.6455, 0.069], ["Cl", "9b", 0.0115, 0.341, 0.2522]], "relaxed_in": "r²SCAN+rVV10", "before_relaxation": {"source": "a calculated one from the Alexandria database", "space_group": "R3", "cell": {"a": 6.738, "c": 20.469}, "sites": [["Na", "3a", 0, 0, 0], ["Na", "3a", 0, 0, 0.4965], ["Li", "3a", 0, 0, 0.6741], ["Tl", "3a", 0, 0, 0.3198], ["Cl", "9b", 0.0113, 0.6455, 0.0674], ["Cl", "9b", 0.0187, 0.3436, 0.2557]]}}, "notes_on_the_results": {"notes": ["Through its 6 Cl, Na1 shares edges with 3 Li and 3 Tl, and corners with 6 Na (Na–Cl–Na 129 to 133°). Through its 6 Cl, Na2 shares faces with 1 Li and 1 Tl, and corners with 6 Na (Na–Cl–Na 129 to 133°), 3 Li and 3 Tl. Through its 6 Cl, Li shares a face with 1 Na, edges with 3 Na and 3 Tl, and corners with 3 Na. Through its 6 Cl, Tl shares a face with 1 Na, edges with 3 Na and 3 Li, and corners with 3 Na.", "Another structure of this formula, one from the Materials Project in space group Fm-3m, lies 141 meV per atom above the crystal.", "No moments survive from a start with parallel spins.", "The band gap is indirect, from a point near k = (0.29, −0.14, 0.2) to Γ. At their nearest, the two edges' k-points lie 0.28 Å⁻¹ apart. The least direct gap lies at Γ. Here k is in the reciprocal axes of the conventional cell."], "on_the_method": {"known_error": "On compounds with a large volume per atom in our tests, it missed measured formation enthalpies by 0.06 eV per atom and volumes by 1.7% on average. Its competing phases and elements may have used any of our builds. Put on one zero, their energies agreed within 0.13 meV per atom in nine of ten, but about one magnetic run in fifty ended in another state."}}, "run_times": {"relaxation_and_ground_state": ["The learned potential PET-MAD, first guess at the structure, which DFT may not use (10 atoms): 11 s on 4 vCPUs (Intel Xeon).", "r²SCAN+rVV10 single point, 3 runs (10 atoms): from 6 s (25 k-points) to 36 s (196 k-points) on 4 vCPUs (Intel Xeon), summing to 73 s.", "r²SCAN+rVV10 relaxation (10 atoms, 50 k-points, 6 steps): 8 s on 16 vCPUs (AMD EPYC).", "r²SCAN+rVV10 single point with band energies (10 atoms, 50 k-points, bands at 64 k-points): 8 s on 16 vCPUs (Intel Xeon).", "r²SCAN+rVV10 single point with band energies (10 atoms, 50 k-points, bands at 18 k-points): 19 s on 4 vCPUs (Intel Xeon).", "r²SCAN+rVV10+SOC single point with band energies (10 atoms, 25 k-points, bands at 10 k-points): 5 s on 16 vCPUs (AMD EPYC).", "Together these used 12 vCPU-minutes."]}}